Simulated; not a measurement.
{"formula": "Cs2ZrSe3", "space_group": "Cmcm", "property": "refractive index and optical absorption", "method": {"name": "r²SCAN+rVV10 by independent particles, moved to HSE06's gap, without excitons, local fields, phonons or spin–orbit coupling", "program": "dft", "known_error": "In our tests on 54 crystals with direct gaps over 1.2 eV, it missed the refractive index measured below the gap by 3% on average, while Abbe numbers were about a quarter too high, and absorption near the edge was often only half the measured."}, "notes": ["The onsets share the error of HSE06's gap. In our tests on 150 semiconductors to which it gave 1 to 4 eV, HSE06 missed the measured gap by 0.3 eV on average, and was up to about 1 eV too narrow in ionic ones.", "Coordinates of k are in the reciprocal axes of the conventional cell.", "The remaining notes are on the crystal's structure and ground state.", "The gap in r²SCAN+rVV10 is typically 20 to 30% too narrow, by our tests."], "values": {"refractive_index_at_long_wavelengths": 2.23, "electronic_permittivity": 4.95, "refractive_index_at_589_nm": 2.59, "refractive_index_at_589_nm_by_polarisation": {"along a": 2.27, "along b": 2.34, "along c": 3.08}, "birefringence_at_long_wavelengths": 0.199, "birefringence_at_589_nm": 0.811, "abbe_number": null, "onset_of_direct_absorption_at_1_per_μm_eV": 2.15, "onset_above_band_gap_eV": 0.01, "onset_of_direct_absorption_at_10_per_μm_eV": 2.28, "direct_absorption_at_589_nm_per_μm": 0, "efficiency_of_an_ideal_solar_cell_0.5_μm_thick_by_direct_absorption_percent": 19.3}, "structure": {"cell": {"a": 13.004, "b": 9.535, "c": 7.125}, "sites": [["Cs", "8g", 0.1539, 0.1642, 0.25], ["Zr", "4c", 0, 0.5821, 0.25], ["Se", "4c", 0, 0.8426, 0.25], ["Se", "8e", 0.3612, 0, 0]], "relaxed_in": "r²SCAN+rVV10", "starting_structure": "a calculated one from the Materials Project"}, "ground_state": {"method": "r²SCAN+rVV10", "program": "dft", "energy_above_hull_meV_per_atom": 0, "magnetic_order": "none"}, "notes_on_the_results": {"notes": ["Every transition is moved up by 0.47 eV, which makes the least direct gap 2.14 eV, as in HSE06. That is also its band gap.", "The transition across r²SCAN+rVV10's least direct gap, at the zone-boundary point k = (1, 0, 0), is allowed: its Kane energy 2|p|²/m is 1.26 eV, as a mean over polarisations (0.00 along a, 0.00 along b and 3.8 along c).", "Some polarisation reaches 1 per μm at 2.14 eV, and at 3.32 eV all of them do, a spread of 1.18 eV. By axis, it is first reached at 2.71 eV along a, 3.32 eV along b and 2.14 eV along c.", "Up to 9 eV, the mean ε₂, smoothed, has peaks of 2.2 at 2.4 eV, 6.4 at 4.2 eV and 6.1 at 5.9 eV.", "The mean index doesn't rise from 656 nm to 486, where it is 2.43 and 2.24, so it has no Abbe number.", "Sunlight (AM1.5G) offers 11.6 mA/cm² above the band gap of 2.14 eV, of which a film 500 nm thick on a mirror, with no reflection at its front, absorbs 11.4. With only the radiative loss of a perfect absorber with that gap, a film's efficiency would be 19.3%."]}, "run_times": {"this_property": ["HSE06 single point with band energies (12 atoms, 36 k-points, bands at 2 k-points): 24 s on 16 vCPUs (AMD EPYC).", "r²SCAN+rVV10 single point with independent-particle optics, 2 runs (12 atoms, 36 k-points): 46 s (1 k-point for the optics, 36 empty bands) and 12 min (85 empty bands) on 4 vCPUs (AMD EPYC).", "Together these used 59 vCPU-minutes."]}}